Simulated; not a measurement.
{"formula": "YScAg2Sn2", "space_group": "P3m1", "property": "Mössbauer parameters", "of": {"nucleus": "119Sn"}, "method": {"name": "r²SCAN", "program": "dft", "known_error": "In our tests its isomer shifts missed 27 measured ones by 0.12 mm/s on average, and its splittings were typically a quarter off, and too large for tin(II)."}, "notes": ["The parameters are for atoms at rest. Velocities are for the γ ray of 23.87 keV. The splitting has the sign of eQVzz, for the excited level's tabulated quadrupole moment Q of −132 mb (Stone, IAEA, INDC(NDS)-0833, 2021). A site's number counts its element's sites in the structure's order.", "The isomer shift is against CaSnO₃ or SnO₂, from the density at the nucleus by a straight line that is fitted to the measured shifts of 27 sites. How well it ranks similar crystals hasn't been tested.", "Spin–orbit coupling is left out, which can move the gradients at and beside Sn. In our tests it moved some heavy elements' by next to nothing, and Bi's in Bi₂Se₃ by over half."], "values": {"sites": {"Sn1": {"isomer_shift_mm_per_s": 1.64, "quadrupole_splitting_mm_per_s": -0.33, "Vzz_1e21_V_per_m2": 3.94, "asymmetry": 0, "Vzz_axis": "along c (towards a neighbouring Ag)"}, "Sn2": {"isomer_shift_mm_per_s": 1.72, "quadrupole_splitting_mm_per_s": -0.67, "Vzz_1e21_V_per_m2": 8.11, "asymmetry": 0, "Vzz_axis": "along c (towards a neighbouring Ag)"}}, "mean_isomer_shift_mm_per_s": 1.68}, "structure": {"cell": {"a": 4.644, "c": 7.275}, "sites": [["Y", "1a", 0, 0, 0], ["Sc", "1a", 0, 0, 0.4987], ["Ag", "1b", "1/3", "2/3", 0.3241], ["Ag", "1c", "2/3", "1/3", 0.8088], ["Sn", "1b", "1/3", "2/3", 0.7123], ["Sn", "1c", "2/3", "1/3", 0.2271]], "relaxed_in": "r²SCAN", "starting_structure": "a calculated one from the Open Quantum Materials Database"}, "ground_state": {"method": "r²SCAN", "program": "dft", "energy_above_hull_meV_per_atom": 4, "magnetic_order": "none"}, "notes_on_the_results": {"notes": ["By Löwdin's projections, Sn1's valence shell holds 1.44 s and 3.52 p electrons, of which the p orbital along the axis of Vzz holds 1.14 electrons, and the two across it 1.19 each on average; Sn2's valence shell holds 1.44 s and 3.46 p electrons, of which the p orbital along the axis of Vzz holds 1.09 electrons, and the two across it 1.19 each on average. These counts move charge from anions to cations, so they compare only between sites with like neighbours, and to about 0.03 electron. In our tests an imbalance of under 0.2 electron followed the gradient poorly. In a few test crystals an s electron was worth about +3.6 mm/s of shift, and a p electron −0.4."]}, "run_times": {"this_property": ["r²SCAN single point with electric field gradients (6 atoms, 3,300 k-points): 17 s on 16 vCPUs (AMD EPYC).", "r²SCAN single point with electric field gradients (6 atoms, 1,728 k-points): 34 s on 4 vCPUs (AMD EPYC).", "r²SCAN single point (6 atoms, 756 k-points): 26 s on 4 vCPUs (AMD EPYC).", "Together these used 8.5 vCPU-minutes."]}}